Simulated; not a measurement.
{"formula": "Cu3O2(PO4)", "space_group": "Cmc2_1", "property": "band gap", "method": {"name": "HSE06, without phonons or spin–orbit coupling", "program": "dft", "known_error": "In our tests on nine magnetic oxides of copper, HSE06's gap was always wider than the measured one, by 1.4 eV on average."}, "notes": ["Whether the gap is direct is judged in the zone of the magnetic cell, which is twice as large as the crystal's primitive cell and folds its bands.", "The remaining notes are on the crystal's structure and ground state.", "r²SCAN can choose the wrong magnetic order, or give one to a crystal that really has none."], "values": {"band_gap_eV": 2.49, "gap_type": "indirect", "least_direct_gap_eV": 2.66, "sizes_of_the_largest_moments_within_atomic_spheres_μB": {"Cu": 0.77}}, "structure": {"cell": {"a": 7.934, "b": 11.407, "c": 5.094}, "sites": [["Cu", "4a", 0, 0.012, 0], ["Cu", "8b", 0.1871, 0.3755, 0.1061], ["P", "4a", 0, 0.3013, 0.5557], ["O", "4a", 0, 0.3293, 0.8549], ["O", "4a", 0, 0.4138, 0.3742], ["O", "8b", 0.1594, 0.2364, 0.4715], ["O", "8b", 0.1604, 0.0139, 0.7471]], "relaxed_in": "r²SCAN", "starting_structure": "a calculated one from the Alexandria database"}, "ground_state": {"method": "r²SCAN", "program": "dft", "energy_above_hull_meV_per_atom": 72, "band_gap_eV": 0.89, "magnetic_order": "antiferromagnetic"}, "run_times": {"this_property": ["HSE06 single point with band energies (40 atoms, 16 k-points, bands at 7 k-points, spin-polarised): 2.0 min on 32 vCPUs (AMD EPYC)."]}}